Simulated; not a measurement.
{"material": "amorphous Si₀.₈B₀.₂O₁.₃₈N₀.₃₅ on InAs", "family": "amorphous insulators on silicon, germanium and other cubic channels", "design": {"channel": "InAs", "host": "Si", "guest": "B", "share": 0.2, "nitrogen": 0.2}, "what": "one periodic stack of amorphous Si₀.₈B₀.₂O₁.₃₈N₀.₃₅ and InAs(001), with two interfaces", "formula": "In48As40B13N25O100Si53", "method": "A stack is periodic, with two abrupt interfaces on InAs(001), and has no native oxide, interlayer, hydrogen or fixed charge. Both of the channel's faces end in In. The insulator has just enough extra anions to take the electrons of the faces' cut bonds. The insulator was melted and quenched between the faces by the learned potential PET-MAD, with every mass set to 25 u, under restraints that keep the channel whole, its back bonds free of anions, the anions apart and the film unpolarised. Then r²SCAN relaxed it for up to about eight steps at one k-point, with the channel's inner planes held, and lined up the two sides by the potentials at their atoms. The insulator's edges are medians over 6 cells of the glass alone, which PET-MAD quenched and r²SCAN relaxed. They are from PBE0 with 1/ε∞ of exact exchange, in one snapshot of PET-MAD's zero-point and 300 K vibrations. The channel's edges are HSE06's at r²SCAN's lattice, with the valence edge raised as spin–orbit coupling raises r²SCAN's. The code is our DFT code, but for the channel's lattice and spin–orbit shift and the glass's ε∞, which are VASP's.", "check_against_measurements": {"summary": "This method failed its check, against internal photoemission from one group on 12 channels and photoemission from seven groups on silicon. Between channels, a change in the insulator's conduction edge over the channel's valence edge was 0.68 eV off (root mean square), where 0.5 was allowed and predicting no change gives 0.70. A change of insulator was 0.69 eV off for electrons, against 0.64, and 0.87 for holes, against 0.92. Without silica, both were about twice as far off as predicting no change. Against internal photoemission, the conduction edges of insulators other than silica lay 0.5 eV too low on silicon, on average, and 0.5 eV too high on germanium. Barriers for holes were 0.7 eV too high on average, and Al₂O₃'s and HfO₂'s on silicon 0.9 to 2.3 eV too high. Nine of the alloy channels weren't compared, SiGe among them. The channel's gap, which the barrier for electrons subtracts, is unchecked, as are the density, the permittivity and the bonds.", "properties": {}}, "caveats": ["The potential feels no long-range field, and it sets where the ions near the interface end up, and so the interface's dipole. Melting eight pairs again in r²SCAN moved their mean barriers by up to 0.7 eV, and the standard errors leave that out.", "A stack has a gap if r²SCAN gives it over 0.3 eV at its one k-point. The others are averaged in, and the mean is unsound if they are the majority.", "By our own rule, a cell is partly crystallised if its cations' strongest Bragg peak is over half a perfect crystal's. Glassy ones have 0.15 to 0.4 of it, and some lie between.", "The hybrid's gaps of these glasses can miss those of real films by about 2 eV either way. Silica's is 9.9 eV against a measured 8.9 (Afanas'ev and Stesmans, 2000)."], "this_stack": {"electron_barrier_ev": 4.707, "hole_barrier_ev": 3.332, "r2scan_gap_at_one_k_point_ev": 0.851}, "mean_of_all_stacks": {"electron_barrier_ev": null, "hole_barrier_ev": null, "percent_with_a_gap": 40.0}, "partly_crystallised": false, "strongest_bragg_peak_of_the_cations": 0.156, "mean_atom_of_the_channel_faces": {"bonds_to_insulator_anions": 2.312, "bonds_to_insulator_cations": 0.625, "bonds_along_the_face": 0.0, "share_with_under_four_bonds": 0.062}, "largest_force_left_ev_angstrom": 0.09, "quench_ps": 13.8, "structure_from_learned_potential": {"lattice_angstrom": [[12.219, 0.0, 0.0], [0.0, 12.219, 0.0], [0.0, 0.0, 34.29]], "sites_fractional": [["In", 0.0531, 0.0291, 0.4446], ["In", 0.2157, 0.2989, 0.4542], ["In", 0.9837, 0.4846, 0.4506], ["In", 0.2437, 0.7308, 0.4278], ["In", 0.4677, 0.037, 0.4466], ["In", 0.7783, 0.259, 0.4436], ["In", 0.5058, 0.4908, 0.4499], ["In", 0.7192, 0.7617, 0.4422], ["As", 0.1123, 0.3902, 0.3968], ["As", 0.3515, 0.1583, 0.4014], ["As", 0.1341, 0.8873, 0.3933], ["As", 0.3878, 0.6073, 0.3982], ["As", 0.6285, 0.3678, 0.4041], ["As", 0.8783, 0.108, 0.4028], ["As", 0.5907, 0.8887, 0.4024], ["As", 0.8587, 0.6259, 0.4064], ["In", 0.9959, 0.2443, 0.357], ["In", 0.2641, 0.0153, 0.3537], ["In", 0.9913, 0.7468, 0.3585], ["In", 0.249, 0.4971, 0.3538], ["In", 0.4987, 0.249, 0.3568], ["In", 0.742, 0.9931, 0.3579], ["In", 0.4986, 0.7496, 0.355], ["In", 0.7476, 0.4999, 0.3575], ["As", 0.125, 0.125, 0.3118], ["As", 0.375, 0.375, 0.3118], ["As", 0.125, 0.625, 0.3118], ["As", 0.375, 0.875, 0.3118], ["As", 0.625, 0.125, 0.3118], ["As", 0.875, 0.375, 0.3118], ["As", 0.625, 0.625, 0.3118], ["As", 0.875, 0.875, 0.3118], ["In", 0.0, 0.0, 0.2673], ["In", 0.25, 0.25, 0.2673], ["In", 0.0, 0.5, 0.2673], ["In", 0.25, 0.75, 0.2673], ["In", 0.5, 0.0, 0.2673], ["In", 0.75, 0.25, 0.2673], ["In", 0.5, 0.5, 0.2673], ["In", 0.75, 0.75, 0.2673], ["As", 0.125, 0.375, 0.2227], ["As", 0.375, 0.125, 0.2227], ["As", 0.125, 0.875, 0.2227], ["As", 0.375, 0.625, 0.2227], ["As", 0.625, 0.375, 0.2227], ["As", 0.875, 0.125, 0.2227], ["As", 0.625, 0.875, 0.2227], ["As", 0.875, 0.625, 0.2227], ["In", 0.0, 0.25, 0.1782], ["In", 0.25, 0.0, 0.1782], ["In", 0.0, 0.75, 0.1782], ["In", 0.25, 0.5, 0.1782], ["In", 0.5, 0.25, 0.1782], ["In", 0.75, 0.0, 0.1782], ["In", 0.5, 0.75, 0.1782], ["In", 0.75, 0.5, 0.1782], ["As", 0.125, 0.125, 0.1336], ["As", 0.375, 0.375, 0.1336], ["As", 0.125, 0.625, 0.1336], ["As", 0.375, 0.875, 0.1336], ["As", 0.625, 0.125, 0.1336], ["As", 0.875, 0.375, 0.1336], ["As", 0.625, 0.625, 0.1336], ["As", 0.875, 0.875, 0.1336], ["In", 0.9902, 0.0072, 0.0879], ["In", 0.2605, 0.2417, 0.0905], ["In", 0.0001, 0.4981, 0.0888], ["In", 0.2499, 0.7504, 0.0907], ["In", 0.5082, 0.9912, 0.0918], ["In", 0.7532, 0.2547, 0.0889], ["In", 0.5044, 0.4954, 0.0906], ["In", 0.755, 0.7523, 0.0872], ["As", 0.1456, 0.3788, 0.0477], ["As", 0.3898, 0.1131, 0.0475], ["As", 0.1247, 0.877, 0.0491], ["As", 0.3894, 0.6323, 0.0478], ["As", 0.6323, 0.3838, 0.0433], ["As", 0.8921, 0.1542, 0.0424], ["As", 0.6307, 0.8864, 0.0414], ["As", 0.9039, 0.6468, 0.0425], ["In", 0.0823, 0.2264, 0.9994], ["In", 0.2627, 0.9849, 0.0045], ["In", 0.0452, 0.7698, 0.9884], ["In", 0.251, 0.5277, 0.0053], ["In", 0.5151, 0.2399, 0.004], ["In", 0.7436, 0.0426, 0.0025], ["In", 0.4914, 0.7684, 0.0007], ["In", 0.7588, 0.5363, 0.0072], ["Si", 0.8282, 0.8596, 0.8335], ["O", 0.8924, 0.9587, 0.8125], ["O", 0.8125, 0.4173, 0.9606], ["O", 0.4677, 0.1742, 0.6151], ["O", 0.4568, 0.9509, 0.6247], ["Si", 0.9451, 0.5168, 0.582], ["Si", 0.8831, 0.8452, 0.6945], ["O", 0.7424, 0.6631, 0.6651], ["N", 0.4429, 0.5369, 0.7456], ["O", 0.1783, 0.8516, 0.737], ["B", 0.3714, 0.3439, 0.5122], ["O", 0.1545, 0.2592, 0.6003], ["O", 0.2778, 0.9055, 0.5462], ["N", 0.1938, 0.6843, 0.9673], ["O", 0.9978, 0.859, 0.4794], ["B", 0.7116, 0.4556, 0.9421], ["O", 0.5297, 0.9394, 0.5079], ["N", 0.7277, 0.757, 0.9184], ["Si", 0.0053, 0.2858, 0.4959], ["O", 0.0714, 0.557, 0.5779], ["O", 0.2661, 0.7794, 0.9002], ["Si", 0.9092, 0.9388, 0.9511], ["O", 0.4614, 0.0795, 0.6857], ["Si", 0.2741, 0.2702, 0.8602], ["Si", 0.7214, 0.6533, 0.711], ["N", 0.1685, 0.9098, 0.9545], ["O", 0.5186, 0.3658, 0.7235], ["O", 0.7714, 0.2466, 0.8292], ["Si", 0.5216, 0.8388, 0.6126], ["O", 0.1608, 0.058, 0.8896], ["O", 0.2497, 0.6625, 0.7703], ["O", 0.0662, 0.6707, 0.726], ["O", 0.9251, 0.4003, 0.8957], ["Si", 0.1112, 0.9253, 0.7058], ["B", 0.4556, 0.2803, 0.8202], ["O", 0.6377, 0.0589, 0.6434], ["O", 0.2736, 0.2592, 0.9068], ["O", 0.9903, 0.7249, 0.7911], ["N", 0.9034, 0.7676, 0.8599], ["O", 0.5832, 0.9579, 0.9166], ["Si", 0.5009, 0.0164, 0.7238], ["O", 0.1289, 0.7463, 0.851], ["N", 0.899, 0.5327, 0.7613], ["N", 0.971, 0.9319, 0.7157], ["Si", 0.9065, 0.5181, 0.8765], ["Si", 0.6992, 0.8941, 0.9075], ["O", 0.0632, 0.7793, 0.5917], ["Si", 0.8982, 0.3359, 0.9357], ["O", 0.9241, 0.3893, 0.5758], ["Si", 0.5948, 0.057, 0.5175], ["N", 0.2133, 0.7866, 0.4842], ["B", 0.1197, 0.1106, 0.8571], ["O", 0.0062, 0.3077, 0.9572], ["Si", 0.8817, 0.8903, 0.5027], ["Si", 0.2621, 0.0219, 0.5232], ["O", 0.8256, 0.1773, 0.5771], ["O", 0.2418, 0.6958, 0.5563], ["Si", 0.53, 0.4327, 0.5643], ["O", 0.9031, 0.5595, 0.625], ["Si", 0.5033, 0.0686, 0.6406], ["O", 0.849, 0.7866, 0.5288], ["Si", 0.9314, 0.2592, 0.5838], ["O", 0.7327, 0.9052, 0.8619], ["N", 0.281, 0.3587, 0.7397], ["Si", 0.4653, 0.5924, 0.6345], ["O", 0.2045, 0.4906, 0.9501], ["O", 0.3021, 0.2621, 0.5025], ["N", 0.0001, 0.5574, 0.8404], ["Si", 0.2171, 0.3755, 0.6987], ["O", 0.6072, 0.1099, 0.475], ["Si", 0.8118, 0.0492, 0.5656], ["Si", 0.1916, 0.7197, 0.7341], ["O", 0.4199, 0.1059, 0.9294], ["N", 0.624, 0.1534, 0.9618], ["O", 0.5864, 0.4922, 0.5262], ["O", 0.7701, 0.3454, 0.7669], ["O", 0.1273, 0.0305, 0.5103], ["O", 0.8186, 0.2314, 0.9266], ["O", 0.0666, 0.1939, 0.4659], ["O", 0.3872, 0.4278, 0.4852], ["Si", 0.5323, 0.8083, 0.7584], ["O", 0.4484, 0.7297, 0.7804], ["B", 0.3446, 0.4447, 0.823], ["Si", 0.0803, 0.7485, 0.4833], ["Si", 0.2345, 0.603, 0.6663], ["N", 0.0044, 0.2151, 0.5408], ["O", 0.7001, 0.0245, 0.5429], ["O", 0.9215, 0.3563, 0.8088], ["O", 0.5334, 0.5499, 0.6726], ["O", 0.3743, 0.2783, 0.9741], ["O", 0.7884, 0.8999, 0.4703], ["Si", 0.6542, 0.188, 0.8391], ["Si", 0.1917, 0.25, 0.6466], ["Si", 0.5874, 0.0187, 0.7827], ["O", 0.1239, 0.0554, 0.7156], ["O", 0.5736, 0.8899, 0.7929], ["O", 0.2239, 0.1179, 0.64], ["B", 0.9673, 0.0412, 0.809], ["O", 0.6153, 0.6157, 0.4738], ["O", 0.9321, 0.1652, 0.703], ["O", 0.3361, 0.5687, 0.6394], ["Si", 0.0682, 0.7748, 0.639], ["N", 0.937, 0.7649, 0.6579], ["O", 0.3598, 0.8461, 0.9735], ["Si", 0.5507, 0.4942, 0.7159], ["Si", 0.9925, 0.0708, 0.7278], ["O", 0.6444, 0.8516, 0.6285], ["O", 0.5975, 0.3286, 0.5841], ["N", 0.4174, 0.3751, 0.8007], ["O", 0.3336, 0.0324, 0.4854], ["N", 0.6973, 0.5183, 0.7227], ["Si", 0.8683, 0.7357, 0.9084], ["O", 0.508, 0.5288, 0.596], ["O", 0.465, 0.0631, 0.7676], ["O", 0.5637, 0.2574, 0.8165], ["Si", 0.7199, 0.9547, 0.6394], ["B", 0.6265, 0.5908, 0.5124], ["Si", 0.1111, 0.6788, 0.5644], ["Si", 0.6865, 0.2388, 0.9259], ["Si", 0.3761, 0.6192, 0.7775], ["O", 0.046, 0.6938, 0.5239], ["O", 0.2725, 0.3998, 0.8492], ["Si", 0.0111, 0.6976, 0.837], ["O", 0.6333, 0.0247, 0.7371], ["N", 0.4275, 0.343, 0.5503], ["O", 0.8839, 0.3758, 0.6999], ["O", 0.17, 0.2017, 0.843], ["B", 0.819, 0.3123, 0.8015], ["O", 0.6562, 0.071, 0.8171], ["O", 0.1371, 0.6629, 0.6429], ["O", 0.0275, 0.0675, 0.8408], ["O", 0.0789, 0.0548, 0.584], ["B", 0.1875, 0.7138, 0.883], ["Si", 0.8126, 0.4367, 0.7348], ["O", 0.2711, 0.6958, 0.6975], ["O", 0.8852, 0.9422, 0.9971], ["Si", 0.7975, 0.6876, 0.5523], ["N", 0.6894, 0.5655, 0.9498], ["O", 0.977, 0.0943, 0.7739], ["Si", 0.1302, 0.0295, 0.9345], ["N", 0.9468, 0.8091, 0.9392], ["N", 0.8417, 0.7339, 0.7304], ["O", 0.3523, 0.556, 0.8188], ["Si", 0.9556, 0.6604, 0.7517], ["Si", 0.3195, 0.1944, 0.9439], ["Si", 0.0301, 0.0757, 0.54], ["O", 0.1825, 0.5014, 0.6886], ["O", 0.7789, 0.9149, 0.6796], ["O", 0.0744, 0.6583, 0.4486], ["O", 0.8688, 0.5766, 0.5493], ["O", 0.8113, 0.9809, 0.6064], ["B", 0.1852, 0.5934, 0.9382], ["O", 0.6517, 0.3704, 0.926], ["O", 0.2903, 0.3281, 0.6606], ["O", 0.9965, 0.0368, 0.9395], ["B", 0.655, 0.6771, 0.9392], ["N", 0.6249, 0.1697, 0.8881], ["O", 0.4774, 0.8829, 0.7235], ["O", 0.8097, 0.5062, 0.8424], ["Si", 0.1873, 0.1283, 0.5941], ["O", 0.5571, 0.7162, 0.9505], ["O", 0.3909, 0.22, 0.8449], ["N", 0.6503, 0.7435, 0.7407], ["O", 0.8957, 0.6052, 0.9116], ["O", 0.7702, 0.7979, 0.7965], ["N", 0.1022, 0.297, 0.6822], ["B", 0.4918, 0.8515, 0.5293], ["O", 0.1271, 0.8757, 0.6619], ["O", 0.2752, 0.107, 0.56], ["O", 0.7887, 0.9709, 0.9315], ["Si", 0.8463, 0.6756, 0.6359], ["Si", 0.2541, 0.8029, 0.9474], ["O", 0.524, 0.1366, 0.5452], ["N", 0.888, 0.3441, 0.4776], ["O", 0.4765, 0.7243, 0.6294], ["Si", 0.4987, 0.2375, 0.5742], ["Si", 0.4054, 0.3956, 0.751], ["O", 0.6756, 0.6635, 0.537], ["O", 0.1601, 0.6161, 0.8999], ["N", 0.2027, 0.1256, 0.9645], ["Si", 0.964, 0.2786, 0.6791], ["O", 0.0896, 0.3915, 0.492], ["N", 0.9114, 0.003, 0.5326], ["Si", 0.2885, 0.7871, 0.5247], ["O", 0.5274, 0.8366, 0.566], ["O", 0.4189, 0.7775, 0.5134], ["Si", 0.5515, 0.0883, 0.9222], ["B", 0.7524, 0.7689, 0.76], ["O", 0.7957, 0.7259, 0.5969], ["Si", 0.9109, 0.49, 0.8091], ["O", 0.9406, 0.2558, 0.6323]]}, "structure_after_r2scan": {"lattice_angstrom": [[12.219, 0.0, 0.0], [0.0, 12.219, 0.0], [0.0, 0.0, 34.29]], "sites_fractional": [["In", 0.0507, 0.0288, 0.4462], ["In", 0.211, 0.3023, 0.456], ["In", 0.9813, 0.4858, 0.4518], ["In", 0.2385, 0.7299, 0.4283], ["In", 0.4487, 0.0296, 0.447], ["In", 0.779, 0.2624, 0.4422], ["In", 0.4928, 0.4827, 0.4479], ["In", 0.7057, 0.753, 0.4427], ["As", 0.1077, 0.3893, 0.3976], ["As", 0.3435, 0.1574, 0.4009], ["As", 0.1281, 0.8866, 0.3944], ["As", 0.3817, 0.6067, 0.3977], ["As", 0.6231, 0.3638, 0.4034], ["As", 0.8761, 0.1049, 0.4036], ["As", 0.584, 0.8872, 0.4031], ["As", 0.8515, 0.6237, 0.4071], ["In", 0.9941, 0.2418, 0.3577], ["In", 0.2601, 0.0112, 0.3541], ["In", 0.987, 0.7435, 0.3598], ["In", 0.2447, 0.4941, 0.354], ["In", 0.4946, 0.2438, 0.3568], ["In", 0.7387, 0.9903, 0.3587], ["In", 0.4967, 0.7475, 0.3551], ["In", 0.7438, 0.4972, 0.3578], ["As", 0.125, 0.125, 0.3118], ["As", 0.375, 0.375, 0.3118], ["As", 0.125, 0.625, 0.3118], ["As", 0.375, 0.875, 0.3118], ["As", 0.625, 0.125, 0.3118], ["As", 0.875, 0.375, 0.3118], ["As", 0.625, 0.625, 0.3118], ["As", 0.875, 0.875, 0.3118], ["In", 0.0, 0.0, 0.2673], ["In", 0.25, 0.25, 0.2673], ["In", 0.0, 0.5, 0.2673], ["In", 0.25, 0.75, 0.2673], ["In", 0.5, 0.0, 0.2673], ["In", 0.75, 0.25, 0.2673], ["In", 0.5, 0.5, 0.2673], ["In", 0.75, 0.75, 0.2673], ["As", 0.125, 0.375, 0.2227], ["As", 0.375, 0.125, 0.2227], ["As", 0.125, 0.875, 0.2227], ["As", 0.375, 0.625, 0.2227], ["As", 0.625, 0.375, 0.2227], ["As", 0.875, 0.125, 0.2227], ["As", 0.625, 0.875, 0.2227], ["As", 0.875, 0.625, 0.2227], ["In", 0.0, 0.25, 0.1782], ["In", 0.25, 0.0, 0.1782], ["In", 0.0, 0.75, 0.1782], ["In", 0.25, 0.5, 0.1782], ["In", 0.5, 0.25, 0.1782], ["In", 0.75, 0.0, 0.1782], ["In", 0.5, 0.75, 0.1782], ["In", 0.75, 0.5, 0.1782], ["As", 0.125, 0.125, 0.1336], ["As", 0.375, 0.375, 0.1336], ["As", 0.125, 0.625, 0.1336], ["As", 0.375, 0.875, 0.1336], ["As", 0.625, 0.125, 0.1336], ["As", 0.875, 0.375, 0.1336], ["As", 0.625, 0.625, 0.1336], ["As", 0.875, 0.875, 0.1336], ["In", 0.9892, 0.0073, 0.0874], ["In", 0.2594, 0.2423, 0.0902], ["In", 0.9994, 0.498, 0.0882], ["In", 0.2502, 0.7498, 0.0902], ["In", 0.5082, 0.991, 0.0908], ["In", 0.7514, 0.2556, 0.0882], ["In", 0.5046, 0.4948, 0.09], ["In", 0.7537, 0.7532, 0.0868], ["As", 0.1417, 0.376, 0.047], ["As", 0.3849, 0.1105, 0.0468], ["As", 0.1204, 0.8735, 0.049], ["As", 0.3865, 0.629, 0.0467], ["As", 0.6293, 0.3826, 0.0417], ["As", 0.8918, 0.1542, 0.0417], ["As", 0.6293, 0.8838, 0.0398], ["As", 0.9025, 0.6472, 0.042], ["In", 0.0798, 0.2242, 0.9976], ["In", 0.2568, 0.9812, 0.0033], ["In", 0.0355, 0.7692, 0.9879], ["In", 0.2465, 0.5245, 0.0046], ["In", 0.5096, 0.2371, 0.003], ["In", 0.7463, 0.0379, 0.0012], ["In", 0.4864, 0.7658, 0.9995], ["In", 0.7558, 0.5369, 0.0065], ["Si", 0.8252, 0.8591, 0.8321], ["O", 0.8895, 0.957, 0.8104], ["O", 0.807, 0.4187, 0.9604], ["O", 0.4572, 0.1718, 0.6151], ["O", 0.4414, 0.9478, 0.624], ["Si", 0.919, 0.5053, 0.582], ["Si", 0.8709, 0.8366, 0.6936], ["O", 0.7247, 0.6583, 0.6663], ["N", 0.4348, 0.5355, 0.7444], ["O", 0.1724, 0.8407, 0.7294], ["B", 0.3653, 0.3368, 0.5117], ["O", 0.1462, 0.2489, 0.6008], ["O", 0.257, 0.8957, 0.5473], ["N", 0.1848, 0.6797, 0.9675], ["O", 0.988, 0.8457, 0.4809], ["B", 0.7059, 0.457, 0.9415], ["O", 0.5048, 0.9312, 0.5111], ["N", 0.7215, 0.7569, 0.9158], ["Si", 0.9997, 0.2841, 0.4968], ["O", 0.0467, 0.5403, 0.5773], ["O", 0.2555, 0.7717, 0.9], ["Si", 0.9071, 0.936, 0.9492], ["O", 0.4452, 0.0739, 0.6856], ["Si", 0.2713, 0.2649, 0.8596], ["Si", 0.7091, 0.646, 0.7123], ["N", 0.1609, 0.9055, 0.9542], ["O", 0.4988, 0.3614, 0.7204], ["O", 0.7654, 0.2333, 0.8267], ["Si", 0.5059, 0.8331, 0.615], ["O", 0.1651, 0.0495, 0.8886], ["O", 0.2385, 0.6588, 0.7669], ["O", 0.0535, 0.6614, 0.7227], ["O", 0.9166, 0.3968, 0.8951], ["Si", 0.1006, 0.9151, 0.7002], ["B", 0.4511, 0.2832, 0.8192], ["O", 0.6231, 0.0533, 0.6437], ["O", 0.2669, 0.2557, 0.9061], ["O", 0.9843, 0.717, 0.7887], ["N", 0.898, 0.7631, 0.8575], ["O", 0.5787, 0.9591, 0.9148], ["Si", 0.4848, 0.0106, 0.7238], ["O", 0.1221, 0.7382, 0.8493], ["N", 0.8887, 0.5244, 0.7597], ["N", 0.963, 0.9209, 0.7136], ["Si", 0.898, 0.5132, 0.8748], ["Si", 0.6949, 0.8949, 0.9065], ["O", 0.0323, 0.7638, 0.5872], ["Si", 0.8915, 0.3358, 0.9357], ["O", 0.892, 0.3787, 0.576], ["Si", 0.5762, 0.0464, 0.5185], ["N", 0.2032, 0.7737, 0.4856], ["B", 0.1261, 0.0974, 0.8549], ["O", 0.9996, 0.3099, 0.9576], ["Si", 0.8732, 0.8782, 0.5043], ["Si", 0.2436, 0.0099, 0.5228], ["O", 0.809, 0.1636, 0.5775], ["O", 0.2195, 0.6836, 0.5577], ["Si", 0.5237, 0.4307, 0.5634], ["O", 0.8793, 0.551, 0.6247], ["Si", 0.4889, 0.0646, 0.6407], ["O", 0.8466, 0.7801, 0.5338], ["Si", 0.9111, 0.2498, 0.5836], ["O", 0.736, 0.911, 0.8618], ["N", 0.2606, 0.376, 0.7381], ["Si", 0.4506, 0.5861, 0.633], ["O", 0.1961, 0.4869, 0.9497], ["O", 0.3013, 0.2511, 0.5018], ["N", 0.9912, 0.5506, 0.8384], ["Si", 0.2002, 0.3711, 0.6962], ["O", 0.5865, 0.0949, 0.4753], ["Si", 0.7942, 0.0359, 0.5657], ["Si", 0.1803, 0.7082, 0.7295], ["O", 0.4142, 0.1036, 0.9289], ["N", 0.6173, 0.1536, 0.9608], ["O", 0.5799, 0.49, 0.5251], ["O", 0.7607, 0.3368, 0.7657], ["O", 0.1088, 0.0233, 0.5104], ["O", 0.812, 0.2307, 0.9275], ["O", 0.0621, 0.1939, 0.4666], ["O", 0.3735, 0.4203, 0.4834], ["Si", 0.5212, 0.8024, 0.7585], ["O", 0.4347, 0.7266, 0.7804], ["B", 0.33, 0.4384, 0.8204], ["Si", 0.0705, 0.7364, 0.4827], ["Si", 0.2175, 0.5903, 0.6601], ["N", 0.9881, 0.2098, 0.541], ["O", 0.6839, 0.0125, 0.5421], ["O", 0.9134, 0.3474, 0.8068], ["O", 0.5195, 0.5444, 0.6709], ["O", 0.367, 0.2757, 0.9737], ["O", 0.7773, 0.8837, 0.4727], ["Si", 0.6438, 0.1884, 0.8384], ["Si", 0.1817, 0.2348, 0.6473], ["Si", 0.567, 0.0145, 0.7833], ["O", 0.115, 0.0448, 0.7099], ["O", 0.5623, 0.8848, 0.7927], ["O", 0.2149, 0.1037, 0.6389], ["B", 0.9725, 0.0309, 0.8066], ["O", 0.5994, 0.608, 0.4704], ["O", 0.9199, 0.153, 0.7018], ["O", 0.3226, 0.5539, 0.635], ["Si", 0.0477, 0.7661, 0.6345], ["N", 0.9189, 0.7563, 0.6555], ["O", 0.3517, 0.8401, 0.9729], ["Si", 0.5375, 0.4886, 0.7142], ["Si", 0.9865, 0.0598, 0.7253], ["O", 0.6236, 0.8436, 0.6352], ["O", 0.5898, 0.3263, 0.5838], ["N", 0.4015, 0.3686, 0.7977], ["O", 0.3087, 0.0163, 0.4832], ["N", 0.6847, 0.5096, 0.722], ["Si", 0.8615, 0.733, 0.9059], ["O", 0.5017, 0.5286, 0.5943], ["O", 0.4428, 0.0518, 0.7676], ["O", 0.5612, 0.269, 0.8161], ["Si", 0.7032, 0.947, 0.6413], ["B", 0.6142, 0.5883, 0.5093], ["Si", 0.0886, 0.6607, 0.563], ["Si", 0.68, 0.2399, 0.9257], ["Si", 0.3638, 0.6158, 0.7757], ["O", 0.0331, 0.6661, 0.52], ["O", 0.2624, 0.3937, 0.8482], ["Si", 0.0041, 0.6905, 0.8349], ["O", 0.6153, 0.0264, 0.7381], ["N", 0.4219, 0.3406, 0.5492], ["O", 0.872, 0.365, 0.6989], ["O", 0.1739, 0.19, 0.8408], ["B", 0.8113, 0.3023, 0.7998], ["O", 0.6271, 0.0695, 0.8189], ["O", 0.1264, 0.6596, 0.6365], ["O", 0.0391, 0.0475, 0.8376], ["O", 0.0646, 0.0481, 0.584], ["B", 0.1757, 0.7078, 0.8827], ["Si", 0.8013, 0.428, 0.7336], ["O", 0.2574, 0.6752, 0.6933], ["O", 0.8934, 0.9414, 0.9958], ["Si", 0.7798, 0.6822, 0.5523], ["N", 0.684, 0.5671, 0.9492], ["O", 0.9837, 0.0841, 0.7716], ["Si", 0.1262, 0.0244, 0.9328], ["N", 0.9402, 0.8054, 0.9372], ["N", 0.831, 0.7265, 0.7299], ["O", 0.3367, 0.5498, 0.816], ["Si", 0.9457, 0.6519, 0.7501], ["Si", 0.3138, 0.1916, 0.9432], ["Si", 0.0132, 0.0699, 0.5406], ["O", 0.156, 0.4876, 0.6783], ["O", 0.7678, 0.911, 0.6808], ["O", 0.0683, 0.654, 0.4453], ["O", 0.8449, 0.5675, 0.5493], ["O", 0.7903, 0.9656, 0.6061], ["B", 0.173, 0.5893, 0.9383], ["O", 0.6465, 0.3715, 0.9256], ["O", 0.2796, 0.3122, 0.6619], ["O", 0.9922, 0.0332, 0.935], ["B", 0.6503, 0.6781, 0.9378], ["N", 0.6188, 0.1722, 0.8877], ["O", 0.4687, 0.8759, 0.7225], ["O", 0.8014, 0.497, 0.8408], ["Si", 0.1755, 0.1186, 0.5935], ["O", 0.5532, 0.7192, 0.9492], ["O", 0.3925, 0.2223, 0.8459], ["N", 0.6399, 0.737, 0.7418], ["O", 0.8856, 0.6021, 0.9091], ["O", 0.7633, 0.7995, 0.7956], ["N", 0.09, 0.2829, 0.6818], ["B", 0.4776, 0.8418, 0.5337], ["O", 0.1085, 0.8688, 0.6556], ["O", 0.2604, 0.0979, 0.5584], ["O", 0.7816, 0.9687, 0.9335], ["Si", 0.8238, 0.6678, 0.6355], ["Si", 0.2452, 0.7978, 0.947], ["O", 0.5135, 0.1336, 0.5457], ["N", 0.8862, 0.3468, 0.4768], ["O", 0.4531, 0.7192, 0.6291], ["Si", 0.4904, 0.2352, 0.5744], ["Si", 0.3892, 0.396, 0.7487], ["O", 0.6644, 0.6687, 0.5302], ["O", 0.1428, 0.6131, 0.9005], ["N", 0.1969, 0.1218, 0.9632], ["Si", 0.9515, 0.2674, 0.6784], ["O", 0.0863, 0.3881, 0.494], ["N", 0.8967, 0.9948, 0.5331], ["Si", 0.2719, 0.7752, 0.5275], ["O", 0.5265, 0.8313, 0.5686], ["O", 0.4042, 0.764, 0.5208], ["Si", 0.5462, 0.0888, 0.9211], ["B", 0.7429, 0.7646, 0.7601], ["O", 0.7624, 0.7122, 0.5972], ["Si", 0.9026, 0.4809, 0.8075], ["O", 0.9275, 0.2458, 0.6315]]}, "definitions": "The barrier for holes is the channel's valence edge less the insulator's, and that for electrons is the insulator's conduction edge less the channel's. By our own rule, the glass's valence edge passes over one filled level for every 20 anions, which in oxides usually puts it 0.2 to 0.7 eV under the highest, and with nitrogen can put it further. Its conduction edge passes over up to as many empty levels that are spread over fewer than ten atoms.", "notes_on_the_results": {"why_null": "Most of this design's stacks have no gap, so charge can cross their interfaces and pin the line-up. The mean barriers are left null, as are those of each stack with no gap."}, "run_times": ["r²SCAN and HSE06 on the channel's crystal in our DFT code (8 atoms): 52 s on 16 vCPUs (AMD EPYC).", "melt, quench and vibrations of the glass with PET-MAD, 6 runs (123 atoms): 1,423 to 1,888 s each on 4 vCPUs (AMD EPYC, Intel Xeon).", "r²SCAN relaxation of the glass in our DFT code, 6 runs (123 atoms): 105 to 310 s each on 16 vCPUs (AMD EPYC, Intel Xeon).", "levels of the glass in our DFT code, once with HSE06 and twice with dielectric-dependent PBE0, 6 runs (123 atoms): 286 to 684 s each on 16 vCPUs (AMD EPYC, Intel Xeon).", "melt and quench of the insulator on the channel with PET-MAD, 10 runs (279 atoms): 1,120 to 1,779 s each on 16 vCPUs (AMD EPYC).", "r²SCAN relaxation of the stack in our DFT code, 10 runs (279 atoms): 307 to 1,328 s each on 16 vCPUs (AMD EPYC, Intel Xeon)."]}